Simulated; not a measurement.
{"formula": "Ba2Au3Sb", "space_group": "Fmmm", "property": "Mössbauer parameters", "of": {"nucleus": "197Au"}, "method": {"name": "r²SCAN", "program": "dft", "known_error": "Those of linear gold(I) were 11 to 38% too small, and those of square-planar gold(III) up to 1.9 mm/s off, most of all where the measured one is near zero."}, "notes": ["Spin–orbit coupling is left out, which can move the gradients at and beside Au and Sb. In our tests it moved some heavy elements' by next to nothing, and Bi's in Bi₂Se₃ by over half.", "The line was fitted to shifts from −1.47 to +2.45 mm/s, so one outside that range may be further off."], "values": {"sites": {"Au1": {"isomer_shift_mm_per_s": null, "quadrupole_splitting_mm_per_s": 4.01, "Vzz_1e21_V_per_m2": 36.6, "asymmetry": 0.44, "Vzz_axis": "along a"}, "Au2": {"isomer_shift_mm_per_s": null, "quadrupole_splitting_mm_per_s": 4.4, "Vzz_1e21_V_per_m2": 40.3, "asymmetry": 0.43, "Vzz_axis": "along a"}}}, "structure": {"cell": {"a": 8.882, "b": 9.66, "c": 16.786}, "sites": [["Ba", "8f", 0.25, 0.25, 0.25], ["Ba", "8g", 0.2366, 0, 0], ["Au", "8i", 0, 0, 0.167], ["Au", "16m", 0, 0.2499, 0.4171], ["Sb", "8i", 0, 0, 0.3351]], "relaxed_in": "r²SCAN", "starting_structure": "a calculated one from the Alexandria database"}, "ground_state": {"method": "r²SCAN", "program": "dft", "energy_above_hull_meV_per_atom": 50, "magnetic_order": "none"}, "notes_on_the_results": {"notes": ["The parameters are for atoms at rest. Velocities are for the γ ray of 77.3 keV. The splitting has the sign of eQVzz, for the ground level's tabulated quadrupole moment Q of +547 mb (Stone, IAEA, INDC(NDS)-0833, 2021). A site's number counts its element's sites in the structure's order.", "At Au1 the isomer shift comes out as +4.55 mm/s.", "At Au2 the isomer shift comes out as +4.60 mm/s.", "By Löwdin's projections in the DFT code, Au1's d orbitals hold 9.73 electrons, and dxy + dx²−y² − (dxz + dyz)/2 − dz² is −0.03, with z along the axis of Vzz; Au2's d orbitals hold 9.73 electrons, and dxy + dx²−y² − (dxz + dyz)/2 − dz² is −0.02, with z along the axis of Vzz. These counts move charge from anions to cations, so they compare only between sites with like neighbours, and to about 0.03 electron. A positive imbalance makes Vzz more positive, but uneven p orbitals, which aren't counted, often outweigh it.", "The isomer shift is against a source in Pt, from the density at the nucleus by a straight line that is fitted to the measured shifts of 12 sites. It misses those by nearly a fifth of their range, so the shift isn't given as a value."]}, "run_times": {"this_property": ["r²SCAN single point with electric field gradients (12 atoms, 512 k-points): 2.6 min on 4 vCPUs (Intel Xeon).", "r²SCAN single point with electric field gradients on a coarser k-mesh as a check (12 atoms, 256 k-points): 30 s on 4 vCPUs (Intel Xeon).", "r²SCAN single point (12 atoms, 256 k-points): 19 s on 16 vCPUs (AMD EPYC).", "Together these used 17 vCPU-minutes."]}}